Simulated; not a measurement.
{"formula": "CaPd4Si4", "space_group": "P4_2/nmc", "property": "optical response and colour of a metal", "method": {"name": "r²SCAN", "program": "dft", "known_error": "In our tests on 21 metals, its reflectance near 633 nm missed the measured one by 4 percentage points in the median, but by 19 to 28 in copper, TiN and AuAl₂, and in an earlier test by 38 in VN."}, "notes": ["The spectrum is that of independent particles, without local fields or spin–orbit coupling. The free electrons' damping isn't calculated, but taken as 0.1 eV. The transitions between bands are smeared by 0.1 eV, and their lifetimes, which would smooth peaks and dips, are left out.", "A reflectance is a flat surface's at normal incidence, and the colour is that of its mirror reflection in daylight. They and ε are means over polarisations. The film is free-standing and has that mean ε, and the sunlight is AM1.5G. The sphere is far smaller than the wavelength, and a value for a range is a mean over photon energy.", "The lowest plasmon is taken as the first energy at which ε₁ rises through zero with an ε₂ under 2, or under 5 if that zero is sharp. The strongest peak of energy loss can lie far higher. Over 8 eV ε₁ often grazes zero, so the plasmon can be many eV wide, and another zero could have counted. Its energy hasn't been tested against measurement."], "structure": {"origin_choice": 2, "cell": {"a": 5.976, "c": 8.306}, "sites": [["Ca", "2a", 0.75, 0.25, 0.75], ["Pd", "8g", 0.25, 0.0145, 0.6292], ["Si", "8g", 0.25, 0.0543, 0.9231]], "relaxed_in": "r²SCAN", "starting_structure": "a calculated one from the Alexandria database"}, "values": {"unscreened_plasma_energy_of_free_electrons_eV": 3.85, "least_unscreened_plasma_energy_over_polarisations_eV": 3.67, "polarisation_of_plasmon_and_onset": "along c", "lowest_plasmon_eV": 17.35, "interband_onset_eV": null, "reflectance_percent": {"450 nm": 52, "550 nm": 56, "633 nm": 54, "650 nm": 53}, "permittivity_at_633_nm": {"ε1": 2.0, "ε2": 22}, "interband_ε2": {"0.5 eV": 28, "0.75 eV": 37, "1 eV": 31, "1.25 eV": 30, "1.5 eV": 24, "2 eV": 22, "3 eV": 11, "5 eV": 6.6}, "colour_CIELAB": {"L*": 79, "a*": -2, "b*": 3, "C*": 4}, "sunlight_absorbed_by_an_opaque_piece_percent": 44, "daylight_through_a_10_nm_film_percent": 23, "width_of_hyperbolic_range_eV": 0.0, "absorption_of_a_small_sphere_in_water_um2_per_um3": {"400 to 700 nm": 17, "700 to 1350 nm": 5.4}, "mean_interband_ε2_from_800_to_2500_nm": 31}, "ground_state": {"method": "r²SCAN", "program": "dft", "energy_above_hull_meV_per_atom": 94, "magnetic_order": "none"}, "notes_on_the_results": {"notes": ["The free electrons' plasma energy is 3.85 eV (3.7 across c and 4.2 along c). The plasmon is given for light polarised along c, where the crystal conducts best. That polarisation's ε₁ first rises through zero at 1.49 eV, but with an ε₂ of 19 that is too damped to count as a plasmon. The lowest zero that is sharp, or has little loss, is the plasmon at 17.35 eV.", "Up to 8 eV, the mean ε₂ of the transitions between bands has a local peak of 37 at 0.7 eV. For light polarised along c, the ε₂ of the transitions between bands is already over 1 at 0.3 eV, the lowest energy that is looked at, so no onset is given. A clear window, in which it stays under 1 just above the plasmon, is looked for only where the plasmon lies under 5 eV.", "The absorption of a small sphere of it in water has no strong, clear peak between 0.5 and 5 eV, but rises to 60 μm² per μm³ by 5 eV. The sphere's plasmon needs ε₁ near −3.5 and a small ε₂.", "From 0.62 eV to 1.49 eV, ε₁ is negative for one polarisation and positive for another, and that is the widest of several such stretches. But to count as hyperbolic it has to be larger in size than ε₂ in both, and no such range is 0.05 eV wide. Within that stretch it comes nearest at 0.92 eV, where ε is 6.9 + 31i across c and −8.4 + 38i along c."]}, "run_times": {"this_property": ["r²SCAN single point with independent-particle optics (18 atoms, 200 k-points, 100-point k-mesh for the optics, 239 bands, k·p interpolation between the k-points): 3.4 min on 4 vCPUs (Intel Xeon)."]}}